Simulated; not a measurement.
{"film": "amorphous In–Ga–Zn oxide (In:Ga:Zn = 3:2:1)", "defect": "one added H", "method": "Plane-wave PAW DFT in VASP 6.6.1, with the potentials In_d, Ga_d_GW, Zn, O and H, at 450 eV, in a periodic amorphous cell of about 72 metal atoms, made self-consistent at the one k-point (¼, ¼, ¼). Each run begins with a rough one in PBEsol, which in a charged cell gives a BRMIX warning, as it starts from neutral atoms. Every run is a single point at a structure that r²SCAN relaxed in our DFT code, in a cell that a learned potential had quenched. A defect's structure is a minimum from a search about one site. It needn't be the lowest there, nor its charge the stable one. The cell has one defect for about 100 O, and a uniform background cancels any charge. Its O are matched to the perfect film's by the least movement, which also names any vacant site, and a distance from the defect is from the nearest of that site and its H. r²SCAN and LAK are meta-GGAs, and HSE06 is a screened hybrid. A quadrupole coupling, as NMR sees it, is C_Q = eQV_zz/h, where V_zz is the largest principal value in size of the electric field gradient at the nucleus, with the atoms at rest and no spin. η is that tensor's asymmetry, from 0 to 1, and near 1 the sign of C_Q means little. Q is 2.85783 for ²H, −25.58 for ¹⁷O, 772 for ¹¹⁵In, 107 for ⁷¹Ga and 122 for ⁶⁷Zn, in mb (Pyykkö, Mol. Phys. 116, 1328, 2018), the last good to 8%. The cores are frozen, so their polarisation is left out. The atoms described are any H, any hydroxyl's O, the nearest metal to any H on metal and, where electrons are trapped, the nearby metal or pair of metals whose spheres gain most s electrons in r²SCAN. Beside an H, those must also match the metals that hold the electrons in our DFT code. If that leaves no O or no metal, the most changed one is added, which is that within 4 Å whose 1s level the defect moves most, up or down. In, Ga and Zn count as bonded to O within 2.65, 2.35 and 2.5 Å, and to H within 2.45, 2.2 and 2.25, and H to O within 1.3.", "film's_making": "The film is modelled by 8 cubic, periodic and stoichiometric cells of 174 atoms, with no surface and no hydrogen of their own. A learned potential cooled each from a melt, at 10 K/ps from 1,900 to 700 K, at no pressure. r²SCAN relaxed the cells to zero pressure, though a cube keeps a shear stress of about 1 GPa, and aged them: it put a vacancy (neutral, and +2) or a proton at each O, or a hydride beside each metal atom, relaxed, undid that and relaxed again, and kept any form that was over 0.04 eV lower with no O–O or metal–metal bond. A wider search can still find lower ones. A sputtered or ALD film isn't made so, and its structure may differ.", "known_errors": "Against PySCF's r²SCAN with all electrons in 11 small molecules, the gradients at In, Ga and Zn were on average 10 to 12% too small with the usual potentials, and 2 to 4% with semicore ones, which free the next s and p shells. With either they were about 4% too small at O, and 3% too large at H. In four cells of amorphous InGaZnO₄, semicore potentials raised In's by 10%, Ga's by 9% and Zn's by 4%. No value here is corrected for that. In five defects' cells with the usual potentials, a cutoff of 600 eV or four k-points moved an element's in r²SCAN by under 1% on average. No larger cell was tried, and no second code has repeated a film.", "lab_check": "Against seven measured couplings of Zn, Ga and O in crystalline oxides and hydroxides, r²SCAN's median miss was 20%, which misses our bar of 15%, LAK's 20% and HSE06's 18%. r²SCAN's were 20 to 26% too small at three Ga, 43% at the one Zn, and up to 17% too large at three O. With semicore potentials, which we tried afterwards, its median miss was 18%. We found none at In or H, or in a film.", "series": "Quadrupole couplings: added H atoms in amorphous In–Ga–Zn oxide (In:Ga:Zn = 3:2:1)", "cell": {"name": "cell 1, site 154", "atoms_with_no_defect": "In36 Ga24 Zn12 O102", "side_Å": 13.07, "film's_density_g/cm³": 6.15}, "charge": "−1", "hydrogen_is": "a hydroxyl", "atoms_within_4_Å_of_the_defect_or_described_below,_by_their_numbers_in_this_cell,_xyz_in_Å": "H 174: 0.00 0.00 0.00; O 108: -0.29 -0.93 -0.01; O 135: 0.00 1.89 0.51; O 130: -0.73 0.64 -2.17; Zn 61: 0.11 -1.57 1.90; Ga 50: -1.47 -1.01 -1.76; In 9: -1.85 1.78 -0.72; In 34: 2.55 1.08 0.45; O 164: -2.87 -0.18 -0.76; Ga 40: -0.08 1.78 2.39; O 158: -0.19 0.06 3.03; In 8: 1.15 -2.74 -0.91; O 171: 2.33 -0.31 2.11; O 101: 1.46 -2.73 1.06; O 78: 1.80 -1.30 -2.45; In 3: 1.11 0.94 -3.00; O 154: -0.73 -2.75 -1.78; O 120: -1.77 -2.28 2.33; Ga 39: 0.70 3.65 -0.39; O 103: 1.05 2.97 -2.13; In 2: -3.36 -1.56 0.94; Ga 46: 3.01 -1.98 1.62; In 10: 3.75 -0.26 -1.78", "about_this_form": ["Its H is bonded as at charge +1, and metals nearby trap the two further electrons. Except in Ga-rich films with no In, such forms nearly always lie over their site's form at +1 in HSE06, even with the Fermi level at the conduction edge."], "nuclei": [{"nucleus": "²H of atom 174", "is": "a hydroxyl's H", "neighbours_(and_how_many_O_each_metal_has)": "nearest O at 0.970 and 1.96 Å; its O has Zn at 2.06 Å (5 O), Ga at 2.11 Å (5 O), In at 2.49 Å (6 O)", "C_Q_MHz": {"r²SCAN": 0.275, "LAK": 0.275, "HSE06": 0.277}, "η": {"r²SCAN": 0.06, "LAK": 0.06, "HSE06": 0.06}}, {"nucleus": "¹⁷O of atom 108", "is": "a hydroxyl's O", "neighbours_(and_how_many_O_each_metal_has)": "Zn at 2.06 Å (5 O), Ga at 2.11 Å (5 O), In at 2.49 Å (6 O); H at 0.970 Å", "from_the_defect_Å": 0.97, "in_the_perfect_film": "In at 2.00 Å (6 O), In at 2.04 Å (6 O), In at 2.16 Å (6 O)", "moved_from_there_Å": 3.26, "in_the_perfect_film_in_r²SCAN": {"C_Q_MHz": 5.18, "η": 0.49}, "C_Q_MHz": {"r²SCAN": -6.06, "LAK": -6.39, "HSE06": -6.11}, "η": {"r²SCAN": 0.53, "LAK": 0.45, "HSE06": 0.55}}, {"nucleus": "¹¹⁵In of atom 34", "is": "a metal with a share of the trapped electrons", "neighbours": "O at 2.13, 2.17 and 2.18 Å; nearest metal In at 2.87 Å", "from_the_defect_Å": 2.81, "in_the_perfect_film": "O at 2.00, 2.12, 2.13, 2.14, 2.37 and 2.41 Å; nearest metal Ga at 2.97 Å", "moved_from_there_Å": 0.55, "s_electrons_gained_in_r²SCAN": 0.18, "in_the_perfect_film_in_r²SCAN": {"C_Q_MHz": 161, "η": 0.95}, "C_Q_MHz": {"r²SCAN": -234, "LAK": -253, "HSE06": -247}, "η": {"r²SCAN": 0.9, "LAK": 0.82, "HSE06": 0.89}}, {"nucleus": "¹¹⁵In of atom 10", "is": "a metal with a share of the trapped electrons", "neighbours": "O at 2.07, 2.18, 2.22, 2.31 and 2.48 Å; nearest metal In at 2.87 Å", "from_the_defect_Å": 4.16, "in_the_perfect_film": "O at 2.04, 2.04, 2.17, 2.20, 2.34 and 2.49 Å; nearest metal In at 3.07 Å", "moved_from_there_Å": 0.23, "s_electrons_gained_in_r²SCAN": 0.06, "in_the_perfect_film_in_r²SCAN": {"C_Q_MHz": -355, "η": 0.59}, "C_Q_MHz": {"r²SCAN": -268, "LAK": -280, "HSE06": -282}, "η": {"r²SCAN": 0.79, "LAK": 0.74, "HSE06": 0.79}}], "other_atoms_within_4_Å": {"columns": "the atom (and its neighbours), its distance from the defect in Å, C_Q in MHz in the perfect film in r²SCAN, the same here in r²SCAN, LAK and HSE06, and η here in r²SCAN", "rows": ["O 135 (InGa2, was In2Ga2) 1.96 3.11 -2.72 -2.61 -2.86 0.99", "O 130 (In2Ga) 2.37 5.09 5.24 4.83 5.48 0.42", "Zn 61 (5 O) 2.47 -24.6 -16.4 -16.7 -16.8 0.74", "Ga 50 (5 O, was 4 O) 2.51 -19.0 -17.3 -17.5 -17.9 0.34", "In 9 (6 O) 2.67 145 132 131 137 0.73", "O 164 (In3Ga) 2.97 1.68 2.06 -1.96 2.19 0.95", "Ga 40 (4 O) 2.98 -19.2 -14.6 -14.5 -15.2 0.52", "O 158 (InGaZn) 3.04 3.60 -2.95 -2.76 -3.14 0.96", "In 8 (6 O, was 5 O) 3.11 -150 -263 -262 -277 0.57", "O 171 (InGa2, was InGa2Zn) 3.16 4.63 5.17 4.95 5.31 0.30", "O 101 (InGaZn) 3.27 5.44 4.45 4.21 4.57 0.37", "O 78 (In3Ga) 3.30 3.21 2.80 2.69 2.92 0.85", "In 3 (5 O, was 6 O) 3.33 259 335 331 353 0.79", "O 154 (In3Ga) 3.35 -2.51 -1.76 -1.69 -1.81 0.58", "O 120 (In2GaZn) 3.71 -2.63 -2.72 -2.61 -2.81 0.47", "Ga 39 (5 O) 3.74 -14.9 -12.7 -12.8 -12.9 0.23", "O 103 (In2Ga) 3.80 5.30 5.27 4.92 5.54 0.39", "In 2 (6 O) 3.82 141 173 172 183 0.67", "Ga 46 (4 O) 3.95 17.7 -8.8 -8.7 -9.1 0.78"]}, "run_times": ["r²SCAN ground state, with core levels and field gradients, in VASP, 2 runs (174 to 175 atoms): 734 to 844 s each on 16 vCPUs (AMD EPYC).", "LAK ground state, with core levels and field gradients, in VASP (175 atoms): 608 s on 16 vCPUs (Intel Xeon).", "HSE06 ground state, with core levels and field gradients, in VASP (175 atoms): 3,901 s on 16 vCPUs (AMD EPYC)."]}